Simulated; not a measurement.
{"material": "amorphous SiO₂/largely crystalline HfO₂ with an oxide layer of 75% Ge and 25% Dy", "family": "dipole layers between amorphous silica and largely crystalline hafnia", "design": {"dopant": "Dy", "codopant": "Ge", "share": 75}, "added_cations_1e14_per_cm2": {"Dy": 1.81, "Ge": 5.44}, "method": "Learned potentials made this structure. NEP89 quenched the two films, and PET-MAD relaxed them, and then, with every mass set to 25 u, melted the middle of the stack at 5000 K, held it at 3200 K for 4.5 ps, cooled it to 1400 K in 9 ps and then to 100 K, and relaxed it. r²SCAN in our DFT code at 500 eV (PAW, Γ point, dipole correction) then relaxed it for up to 12 steps, towards 0.12 eV/Å. Atoms tagged 0 stayed where the potentials put them, and those tagged 2 moved as one body. The undoped stacks' and crystalline oxides' values were calculated beforehand in our DFT code, with the same PAW files. A threshold shift is the vacuum step of a blank, which is the same stack with a layer of HfO₂, less this stack's. The learned potential is poor for open 4f shells, so it melted Y in place of Dy, and only the DFT relaxation tells the two apart. There Dy is trivalent, with its 4f electrons held in the core, so their levels are left out of the gap.", "check_against_measurements": "This method missed its check: for six elements, differences between mean shifts were 0.32 V off, where 0.25 was allowed and predicting no change gives 0.44. That supports a large change's direction, and not its size. The other quantities are unchecked. Measured with Dy alone, in other stacks: about −0.25 V from a 1 nm cap, of which an unknown share reached the interface (Van Elshocht et al., Journal of Vacuum Science and Technology B 27, 209, 2009). No measured shift was compared for Ge.", "limits": "There is no silicon channel, gate metal or fixed charge, and the layer was put at the interface by hand. The potentials have no explicit long-range electrostatics. PET-MAD's energies favour large dipoles more than r²SCAN's do, so it probably exaggerates differences between layers. The slab's free faces can set its gap. The melt's height is fixed by an assumed volume for each oxide, which the added thickness mostly repeats.", "note": "This is one small glass. Its step scatters from glass to glass by 0.6 to 1.2 V, depending on the layer, so only the mean of many is a prediction. A state's shares are as our DFT code divides it among the atoms, and another division would give other shares.", "caution": "Some of these results are doubtful; see the notes after them.", "zero_of_the_shifts": "The blank only adds HfO₂ to HfO₂, which should shift nothing, yet its vacuum step lies 0.26 ± 0.05 V from that of the stack with no layer, for an unknown cause. So the zero of these shifts is unsure by about that much, and those from the blank were mostly more negative than the measured ones. This layer's mean shift is negative from the blank and positive from the stack with no layer, so the calculation doesn't show which way it moves a threshold.", "threshold_shift_of_all_cells_V": {"mean": -0.14, "standard_error": 0.072, "cells": 127, "mean_from_the_stack_with_no_layer": 0.128}, "r2SCAN": {"vacuum_step_hafnia_less_silica_eV": -0.591, "slab_gap_eV": 3.586, "highest_filled_state_shares": {"O": 0.94, "Si": 0.0, "Hf": 0.06, "Ge": 0.0, "Dy": 0.0}, "lowest_empty_state_shares": {"O": 0.62, "Si": 0.03, "Hf": 0.07, "Ge": 0.24, "Dy": 0.05}, "threshold_shift_V": -1.002, "largest_force_left_eV_per_angstrom": 0.069, "dopants": {"Dy": {"effective_coordination_number": 5.06, "oxygen_bond_angstrom": 2.254, "share_of_its_oxygens_on_Si": 0.2, "share_of_its_oxygens_on_Hf": 0.6}, "Ge": {"effective_coordination_number": 3.97, "oxygen_bond_angstrom": 1.754, "share_of_its_oxygens_on_Si": 0.2, "share_of_its_oxygens_on_Hf": 0.5}}, "Si_O_Si_bridges": 45, "oxygens_on_one_Si": 6, "O_O_bonds": 0}, "structure_from_the_learned_potentials": {"cell_angstrom": [10.5, 10.5, 29.0], "elements": "O O O Si O O Si O O Si Si Si O O Si Si O Si O Si O Si Si Si O O Si O Si O O O Si Si O O Si O O Si O O Si O O O O O O O O O O Si O Si Si O O Si O O O O O O O O Si O O O O O O O Hf Hf Hf Hf Hf Hf O Hf O Hf O O O O Hf O Hf O O O Hf O O Hf O O O O O O Hf Hf O O O O Hf Hf O O O O O O O O O O Hf O O O O O Hf Hf Hf Hf O Hf O Hf O O O O O Hf O O Ge O O O O Ge O Ge O Dy O Ge Ge O O O Dy O O Ge O", "tags": "10010000100000111011110111110010001010000100001011110011000110000111010121122221211111121222112222112211111121212121211121222121221122221212122111111111111111111111111", "positions_angstrom": [[9.009, 9.249, 13.375], [1.394, 6.51, 7.452], [8.62, 4.161, 5.195], [0.083, 6.603, 11.124], [8.257, 10.079, 8.734], [5.277, 7.773, 5.667], [3.845, 8.242, 6.234], [9.301, 0.424, 6.633], [0.4, 7.819, 12.18], [4.896, 7.31, 8.945], [1.675, 0.043, 8.82], [8.517, 4.153, 8.323], [9.757, 8.275, 7.366], [2.667, 0.768, 7.783], [8.443, 10.052, 10.386], [6.986, 2.258, 11.223], [5.912, 2.152, 12.427], [6.628, 7.547, 6.52], [4.556, 5.728, 9.34], [2.935, 1.718, 11.006], [4.018, 2.126, 9.902], [7.59, 8.544, 12.737], [4.367, 3.67, 6.237], [4.969, 5.999, 10.894], [9.971, 10.008, 11.036], [9.263, 5.833, 11.69], [7.965, 5.004, 11.166], [1.973, 4.888, 13.575], [2.022, 5.938, 6.07], [6.277, 7.185, 8.087], [7.74, 8.742, 11.122], [3.202, 4.806, 6.103], [3.911, 0.792, 6.773], [8.727, 9.536, 7.284], [6.434, 2.622, 9.717], [3.847, 7.892, 7.838], [10.444, 9.363, 12.476], [3.892, 2.138, 5.815], [4.679, 3.568, 7.827], [0.535, 7.675, 8.173], [0.061, 2.708, 6.364], [7.994, 3.464, 11.679], [7.195, 4.681, 5.865], [7.486, 8.92, 6.453], [1.434, 8.998, 8.416], [0.747, 5.16, 5.353], [7.619, 6.991, 13.258], [3.81, 9.864, 5.992], [10.466, 7.162, 9.615], [7.757, 0.858, 11.037], [6.316, 9.25, 13.389], [3.536, 1.19, 12.412], [7.202, 4.192, 7.403], [10.064, 4.243, 6.014], [6.445, 5.554, 11.389], [2.363, 4.683, 11.971], [5.148, 2.332, 8.755], [7.341, 6.294, 5.804], [0.371, 0.977, 8.619], [4.667, 1.795, 13.42], [2.136, 0.443, 10.348], [2.702, 7.331, 5.48], [9.688, 4.899, 7.466], [8.979, 2.593, 8.439], [5.714, 4.137, 5.387], [1.335, 5.592, 11.144], [2.212, 3.149, 11.442], [8.241, 5.022, 9.596], [9.943, 1.676, 7.488], [3.866, 5.318, 11.853], [5.21, 1.019, 7.769], [4.985, 7.679, 10.555], [9.957, 0.854, 23.805], [9.911, 9.67, 20.191], [9.888, 0.672, 16.159], [1.208, 3.247, 21.789], [2.96, 4.664, 22.271], [1.208, 2.002, 23.377], [8.214, 7.246, 23.38], [9.962, 5.731, 18.59], [6.46, 4.666, 22.27], [8.084, 2.864, 19.776], [9.94, 1.871, 19.924], [8.121, 8.305, 19.683], [9.395, 6.783, 15.51], [3.047, 0.249, 18.067], [6.842, 7.874, 15.686], [8.219, 8.496, 21.798], [4.743, 6.752, 18.065], [1.209, 5.775, 21.99], [9.96, 9.911, 22.283], [1.211, 8.496, 21.797], [1.189, 3.039, 19.659], [1.07, 6.876, 17.75], [9.964, 8.543, 23.76], [2.959, 8.545, 23.753], [8.209, 2.0, 23.375], [2.957, 3.297, 23.746], [2.456, 0.371, 16.097], [6.383, 5.677, 18.575], [9.958, 3.296, 23.751], [4.708, 0.526, 21.986], [0.845, 1.918, 17.837], [1.097, 10.152, 13.316], [6.479, 9.519, 20.037], [10.064, 7.149, 19.928], [4.729, 8.34, 19.546], [3.048, 5.519, 18.359], [4.711, 5.779, 21.982], [8.799, 9.26, 17.983], [6.457, 3.296, 23.741], [2.951, 4.346, 20.102], [2.957, 9.913, 22.279], [5.342, 9.363, 15.118], [2.964, 6.102, 23.799], [6.406, 1.928, 20.1], [8.211, 0.523, 21.991], [9.876, 4.412, 20.12], [6.828, 2.47, 16.046], [8.066, 1.415, 18.201], [2.959, 0.856, 23.801], [1.2, 9.786, 18.28], [1.207, 0.524, 21.992], [4.706, 3.253, 21.787], [6.459, 9.914, 22.279], [2.9, 1.839, 19.457], [6.461, 6.103, 23.798], [1.155, 4.465, 18.261], [8.215, 3.247, 21.789], [8.212, 5.776, 21.987], [9.938, 0.373, 18.519], [4.712, 2.844, 19.671], [4.708, 2.002, 23.371], [4.712, 7.249, 23.377], [9.96, 6.101, 23.803], [9.961, 4.662, 22.275], [6.554, 4.429, 20.141], [1.211, 7.248, 23.381], [4.752, 4.26, 18.232], [6.462, 8.545, 23.751], [3.041, 9.634, 20.065], [4.71, 8.501, 21.795], [6.457, 0.856, 23.799], [1.27, 8.31, 19.662], [3.415, 8.699, 14.717], [0.689, 8.696, 15.454], [7.997, 3.694, 16.31], [1.555, 2.618, 15.059], [2.767, 5.106, 16.124], [4.374, 9.337, 17.777], [4.16, 3.205, 14.129], [1.984, 9.729, 14.872], [4.96, 1.457, 17.945], [7.739, 6.567, 14.965], [9.69, 3.537, 15.882], [8.908, 9.196, 15.86], [2.883, 7.078, 19.697], [6.558, 1.192, 17.259], [2.741, 3.888, 14.862], [6.39, 7.078, 19.971], [8.168, 6.683, 18.239], [6.781, 10.265, 16.309], [1.086, 6.633, 15.561], [4.925, 0.718, 14.566], [7.164, 5.016, 15.492], [0.313, 2.154, 16.174], [8.101, 4.173, 18.026]]}, "structure_after_r2SCAN": {"cell_angstrom": [10.5, 10.5, 29.0], "elements": "O O O Si O O Si O O Si Si Si O O Si Si O Si O Si O Si Si Si O O Si O Si O O O Si Si O O Si O O Si O O Si O O O O O O O O O O Si O Si Si O O Si O O O O O O O O Si O O O O O O O Hf Hf Hf Hf Hf Hf O Hf O Hf O O O O Hf O Hf O O O Hf O O Hf O O O O O O Hf Hf O O O O Hf Hf O O O O O O O O O O Hf O O O O O Hf Hf Hf Hf O Hf O Hf O O O O O Hf O O Ge O O O O Ge O Ge O Dy O Ge Ge O O O Dy O O Ge O", "tags": "10010000100000111011110111110010001010000100001011110011000110000111010121122221211111121222112222112211111121212121211121222121221122221212122111111111111111111111111", "positions_angstrom": [[8.969, 9.253, 13.158], [1.394, 6.51, 7.452], [8.62, 4.161, 5.195], [0.093, 6.526, 11.057], [8.257, 10.079, 8.734], [5.277, 7.773, 5.667], [3.845, 8.242, 6.234], [9.301, 0.424, 6.633], [0.4, 7.716, 12.145], [4.896, 7.31, 8.945], [1.675, 0.043, 8.82], [8.517, 4.153, 8.323], [9.757, 8.275, 7.366], [2.667, 0.768, 7.783], [8.438, 10.029, 10.343], [6.999, 2.199, 11.228], [5.937, 2.002, 12.419], [6.628, 7.547, 6.52], [4.574, 5.716, 9.288], [2.936, 1.679, 10.981], [4.015, 2.113, 9.883], [7.517, 8.543, 12.599], [4.367, 3.67, 6.237], [4.977, 5.953, 10.85], [9.991, 9.857, 10.857], [9.328, 5.703, 11.66], [7.965, 4.958, 11.165], [1.942, 4.884, 13.396], [2.022, 5.938, 6.07], [6.277, 7.185, 8.087], [7.638, 8.747, 10.989], [3.202, 4.806, 6.103], [3.911, 0.792, 6.773], [8.727, 9.536, 7.284], [6.437, 2.572, 9.722], [3.847, 7.892, 7.838], [10.427, 9.282, 12.324], [3.892, 2.138, 5.815], [4.679, 3.568, 7.827], [0.535, 7.675, 8.173], [0.061, 2.708, 6.364], [7.972, 3.427, 11.682], [7.195, 4.681, 5.865], [7.486, 8.92, 6.453], [1.434, 8.998, 8.416], [0.747, 5.16, 5.353], [7.674, 6.99, 13.06], [3.81, 9.864, 5.992], [10.422, 7.142, 9.581], [7.866, 0.858, 11.04], [6.272, 9.171, 13.336], [3.531, 1.135, 12.368], [7.202, 4.192, 7.403], [10.064, 4.243, 6.014], [6.442, 5.51, 11.354], [2.356, 4.639, 11.821], [5.148, 2.332, 8.755], [7.341, 6.294, 5.804], [0.371, 0.977, 8.619], [4.67, 1.672, 13.402], [2.146, 0.403, 10.333], [2.702, 7.331, 5.48], [9.688, 4.899, 7.466], [8.979, 2.593, 8.439], [5.714, 4.137, 5.387], [1.375, 5.56, 10.952], [2.179, 3.097, 11.359], [8.221, 5.009, 9.592], [9.943, 1.676, 7.488], [3.874, 5.231, 11.766], [5.21, 1.019, 7.769], [4.964, 7.639, 10.559], [9.923, 0.823, 23.35], [9.901, 9.616, 19.767], [9.846, 0.564, 15.772], [1.174, 3.216, 21.334], [2.926, 4.633, 21.816], [1.174, 1.971, 22.922], [8.179, 7.215, 22.925], [9.934, 5.712, 18.118], [6.426, 4.634, 21.815], [8.054, 2.836, 19.327], [9.904, 1.836, 19.52], [8.081, 8.231, 19.265], [9.374, 6.635, 15.32], [3.013, 0.231, 17.688], [6.71, 7.623, 15.522], [8.185, 8.465, 21.343], [4.693, 6.741, 17.634], [1.175, 5.744, 21.535], [9.926, 9.879, 21.828], [1.177, 8.465, 21.342], [1.131, 3.02, 19.21], [1.098, 6.864, 17.369], [9.929, 8.512, 23.305], [2.925, 8.514, 23.298], [8.175, 1.968, 22.92], [2.923, 3.266, 23.29], [2.342, 0.358, 15.75], [6.328, 5.641, 18.132], [9.924, 3.264, 23.296], [4.674, 0.495, 21.531], [0.789, 1.875, 17.429], [1.086, 10.137, 13.056], [6.442, 9.481, 19.561], [10.04, 7.094, 19.488], [4.713, 8.306, 19.093], [3.001, 5.514, 17.968], [4.677, 5.748, 21.527], [8.79, 9.194, 17.624], [6.422, 3.265, 23.286], [2.898, 4.319, 19.664], [2.923, 9.882, 21.824], [5.216, 9.164, 15.108], [2.93, 6.071, 23.344], [6.377, 1.9, 19.65], [8.177, 0.492, 21.536], [9.822, 4.382, 19.64], [6.757, 2.326, 15.63], [8.051, 1.382, 17.778], [2.924, 0.825, 23.346], [1.172, 9.753, 17.877], [1.173, 0.493, 21.537], [4.672, 3.221, 21.332], [6.424, 9.882, 21.824], [2.853, 1.829, 19.028], [6.426, 6.071, 23.343], [1.108, 4.43, 17.799], [8.181, 3.216, 21.334], [8.177, 5.744, 21.532], [9.909, 0.334, 18.126], [4.683, 2.82, 19.233], [4.673, 1.971, 22.916], [4.678, 7.218, 22.922], [9.926, 6.069, 23.348], [9.926, 4.631, 21.82], [6.514, 4.39, 19.687], [1.177, 7.216, 22.926], [4.707, 4.237, 17.796], [6.428, 8.513, 23.296], [3.07, 9.625, 19.569], [4.676, 8.47, 21.34], [6.422, 0.825, 23.344], [1.222, 8.25, 19.211], [3.275, 8.528, 14.507], [0.572, 8.641, 15.109], [7.947, 3.54, 15.858], [1.529, 2.583, 14.696], [2.784, 5.118, 15.823], [4.36, 9.301, 17.21], [4.187, 3.124, 14.039], [1.915, 9.651, 14.594], [4.916, 1.404, 17.556], [7.719, 6.447, 14.732], [9.628, 3.374, 15.429], [8.83, 9.114, 15.536], [2.874, 7.071, 19.314], [6.52, 1.098, 16.894], [2.732, 3.837, 14.648], [6.326, 7.028, 19.543], [8.12, 6.623, 17.856], [6.79, 10.113, 16.061], [1.092, 6.606, 15.153], [4.837, 0.552, 14.521], [7.177, 4.822, 14.93], [0.273, 2.04, 15.756], [8.017, 4.119, 17.54]]}, "notes_on_the_results": {"known_limit": "Where our DFT code holds a lanthanide's 4f shell in the core, it uses pslibrary's PAW files with an added f projector. That projector was set by agreement with VASP, so a repeat in VASP isn't wholly independent. "}, "run_times": ["melt and quench of 2 cells with the learned potential PET-MAD, 64 runs (167 atoms): 2,056 to 4,812 s each on 4 vCPUs (AMD EPYC, Intel Xeon).", "r²SCAN relaxation in our DFT code, 127 runs (167 atoms): 103 to 2,742 s each on 16 vCPUs (AMD EPYC, Intel Xeon).", "HSE06 single point in our DFT code, 4 runs (167 atoms): 572 to 2,752 s each on 16 vCPUs (AMD EPYC, Intel Xeon)."]}